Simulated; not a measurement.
{"formula": "Sn2P2S6", "space_group": "R-3", "property": "Seebeck coefficient against doping and temperature", "of": {"carriers": "holes"}, "method": {"name": "Boltzmann equation at a constant relaxation time, on r²SCAN's bands with spin–orbit coupling and without rVV10", "program": "The DFT code and BoltzTraP2 26.3.1", "known_error": "In our only tests with gaps over 1 eV in r²SCAN, on three oxides and TiCoSb, whose gaps reach 2.2 eV, it fell short of all 14 measured coefficients, typically by a third."}, "notes": ["BoltzTraP2 interpolated the bands from 397 k-points that symmetry leaves distinct, and misses further points near the edges by about 2 meV.", "Each mass is that of one parabolic band with as many holes and the same conductivity or Seebeck coefficient.", "The values without an axis are for grains of all orientations side by side.", "While one sign of carrier conducts, the coefficient depends on how the relaxation time changes with energy, and not on its length. The second set of values has scattering in proportion to the density of states, which in doped crystals missed measurements by more, nearly always falling short, and sometimes had the wrong sign.", "The highest power factor is sought among the dopings of 10¹⁷ to 10²¹ per cm³ that give the coefficient the carriers' own sign, and leave the Fermi level within 0.5 eV of the gap.", "Doping only moves the Fermi level in the static crystal's bands, which is crude at 10²¹ per cm³. Phonon drag and polarons are left out, and whether the crystal can be so doped or so heated isn't calculated.", "The remaining notes are on the crystal's structure and ground state.", "The gap in r²SCAN+rVV10 is typically 20 to 30% too narrow, by our tests."], "caution": "Some of these results are doubtful; see the notes after them.", "structure": {"cell": {"a": 6.586, "c": 19.21}, "sites": [["Sn", "6c", 0, 0, 0.1885], ["P", "6c", 0, 0, 0.4425], ["S", "18f", 0.0746, 0.3271, 0.5866]], "relaxed_in": "r²SCAN+rVV10", "starting_structure": "a calculated one from the Materials Project"}, "values": {"net_doping_per_cm3": [1e+18, 1e+19, 1e+20, 1e+21], "seebeck_coefficient_microvolt_per_K": {"300 K": [624, 427, 233, 72], "600 K": [704, 506, 309, 125], "900 K": [748, 550, 353, 163]}, "seebeck_coefficient_with_scattering_by_density_of_states_microvolt_per_K": {"300 K": [579, 382, 194, 32], "600 K": [659, 461, 264, 82], "900 K": [707, 510, 313, 128]}, "seebeck_coefficient_by_axis_microvolt_per_K": {"a": {"300 K": [624, 426, 233, 78], "600 K": [710, 512, 316, 135], "900 K": [757, 559, 362, 172]}, "c": {"300 K": [625, 427, 231, 51], "600 K": [682, 484, 285, 87], "900 K": [713, 515, 316, 117]}}, "conductivity_over_relaxation_time_1e18_per_ohm_m_s": {"300 K": [0.034, 0.34, 3.4, 29], "600 K": [0.029, 0.29, 2.9, 25], "900 K": [0.025, 0.25, 2.4, 22]}, "conductivity_over_relaxation_time_by_axis_1e18_per_ohm_m_s": {"a": {"300 K": [0.039, 0.39, 3.8, 33], "600 K": [0.034, 0.34, 3.3, 30], "900 K": [0.03, 0.3, 2.9, 27]}, "c": {"300 K": [0.025, 0.25, 2.5, 20], "600 K": [0.02, 0.2, 1.9, 15], "900 K": [0.015, 0.15, 1.4, 11]}}, "undoped_seebeck_coefficient_microvolt_per_K": {"900 K": -48}, "undoped_seebeck_coefficient_with_scattering_by_density_of_states_microvolt_per_K": {"900 K": -181}, "undoped_seebeck_coefficient_by_axis_microvolt_per_K": {"a": {"900 K": -158}, "c": {"900 K": 950}}, "undoped_conductivity_over_relaxation_time_1e18_per_ohm_m_s": {"900 K": 0.00079}, "undoped_conductivity_over_relaxation_time_by_axis_1e18_per_ohm_m_s": {"a": {"900 K": 0.0011}, "c": {"900 K": 0.00024}}, "undoped_carriers_of_each_sign_per_cm3": {"900 K": 1.5e+16}, "fermi_level_below_the_valence_band_top_eV": {"300 K": [-0.13, -0.07, 0.0, 0.12], "600 K": [-0.31, -0.19, -0.06, 0.09], "900 K": [-0.51, -0.33, -0.15, 0.06]}, "conductivity_mass_in_electron_masses": {"300 K": [0.82, 0.82, 0.84, 0.98], "600 K": [0.96, 0.97, 0.98, 1.1], "900 K": [1.1, 1.1, 1.2, 1.3]}, "seebeck_mass_in_electron_masses": {"300 K": [2.8, 2.8, 2.7, 2.5], "600 K": [2.6, 2.5, 2.5, 2.4], "900 K": [2.4, 2.4, 2.4, 2.3]}, "highest_power_factor_over_relaxation_time_1e10_W_per_m_K2_s": {"300 K": 21, "600 K": 42, "900 K": 58}, "doping_at_that_power_factor_per_cm3": {"300 K": 3e+20, "600 K": 6e+20, "900 K": 8e+20}, "seebeck_coefficient_at_that_power_factor_microvolt_per_K": {"300 K": 158, "600 K": 168, "900 K": 178}, "gap_of_these_bands_eV": 1.67}, "ground_state": {"method": "r²SCAN+rVV10", "program": "dft", "energy_above_hull_meV_per_atom": 65, "magnetic_order": "none"}, "notes_on_the_results": {"notes": ["The bands have a gap of 1.67 eV, against a gap of 1.69 eV without spin–orbit coupling.", "Within 0.3 eV of their top, the valence bands have maxima at a point near k = (0.1, 0.19, 1.36) (6 valleys), at Γ (one valley, 0.12 eV lower) and at the zone-boundary point k = (0, 0, 1.5) (one valley, 0.24 eV lower). Here k is in the reciprocal axes of the conventional cell. Valleys with a barrier of under 15 meV between them count as one.", "The undoped values hang on the gap, and the coefficient above all on the assumption that electrons and holes have the same relaxation time. At 900 K they hold only for a perfect crystal, since a real one's defects can outnumber so few carriers. At 900 K the coefficient can be tens of μV/K off, since the sums count no state over 18 kT from the Fermi level. At 300 and 600 K the gap is too wide for the sums to give them.", "The remaining notes are on the crystal's structure and ground state.", "The crystal lies 65 meV per atom above another structure of this formula, a measured one (COD 7222638) in space group Pc."]}, "run_times": {"this_property": ["r²SCAN single point, 2 runs (10 atoms): 6 s (50 k-points) and 7 s (196 k-points) on 4 vCPUs (Intel Xeon 6975P-C).", "r²SCAN single point with band energies, 2 runs (10 atoms, 50 k-points): 6 s (bands at 40 k-points) and 11 s (bands at 65 k-points) on 4 vCPUs (Intel Xeon 6975P-C).", "r²SCAN single point with band energies (10 atoms, 50 k-points, bands at 30 k-points): 3 s on one H100 GPU.", "r²SCAN+SOC single point with band energies, 3 runs (10 atoms, 50 k-points): from 14 s (bands at 35 k-points) to 48 s (bands at 237 k-points) on 16 vCPUs (Intel Xeon), summing to 97 s.", "BoltzTraP2, band interpolation and Boltzmann transport (10 atoms, 6 bands, 397 irreducible k-points): 6 s on 4 vCPUs (AMD EPYC).", "BoltzTraP2, band interpolation and search for valleys (10 atoms, 6 bands, 397 irreducible k-points): 4 s on 4 vCPUs (AMD EPYC).", "Together these used 29 vCPU-minutes and 3 s of an H100."]}}